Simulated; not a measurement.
{"formula": "Ca5Zn4In", "space_group": "P4/mmm", "property": "orbital make-up of the electronic states", "method": {"name": "r²SCAN, with Löwdin's projections of the states", "program": "our DFT code", "known_error": "In our tests on 61 crystals, our DFT code and VASP agreed within 0.05 eV on a centre and 1 point on a share nine times in ten, but another choice of orbitals often changes a share by 10 to 60% of itself, and typically moves a centre by 0.1 eV, or by 0.3 for an early metal's d and 0.7 for a metal's p."}, "notes": ["Our DFT code projects the states on free atoms' orbitals, made orthogonal by Löwdin's method, and our own script averages over energy, so counts and shares are approximate.", "A shell's centre is the mean energy of the middle 80% of its filled states, over all its element's atoms, and its marks are the means around their 10% and 90% points. Its count includes its share of the bonds, so a formally empty shell has one too.", "In our tests against measurement (in arXiv:1505.05245 and arXiv:2007.11150), r²SCAN put the d states of Zn and Cd 1.6 to 3.2 eV too high.", "Energies are from the Fermi level, and states are counted down to −17 eV. A shell may have gaps between its marks, so its centre is a mean and needn't be a level. Weight in a distant band can pull a mark far out, and the centre too.", "Densities of states are of both spins, and are converged to about 5%, except beside narrow peaks and in dips. Those at the Fermi level are averaged over about 0.1 eV, so beside a steep edge they take in its tail.", "The empty d shell of Ca is projected on for the shares, and not for the counts.", "The d shell of Ca is wide enough to take in part of the neighbours' states, so its weight at the Fermi level can be too high.", "These states are calculated without spin–orbit coupling, which would split In 5p."], "caution": "Some of these results are doubtful; see the notes after them.", "values": {"filled_shells": {"Zn 3d": {"electrons_per_atom": 10.0, "centre_eV": -7.16, "lower_mark_eV": -7.2, "upper_mark_eV": -7.1}, "In 5s": {"electrons_per_atom": 1.6, "centre_eV": -5.18, "lower_mark_eV": -6.8, "upper_mark_eV": -2.3}, "In 5p": {"electrons_per_atom": 3.0, "centre_eV": -1.49, "lower_mark_eV": -4.3, "upper_mark_eV": -0.4}}, "states_at_the_fermi_level_per_eV_per_atom": 0.59, "mean_states_per_eV_per_atom_in_ranges_from_the_fermi_level": {"−1.5 to 0 eV": 0.58, "−0.3 to 0 eV": 0.65, "0 to 0.3 eV": 0.54, "0 to 1.5 eV": 0.47}, "shares_at_the_fermi_level_percent": {"Ca 3d": 48, "In 5p": 9, "In 5s": 1, "the rest": 42}, "states_at_the_fermi_level_per_eV_per_atom_of_its_element": {"Ca 3d": 0.56, "Zn 3d": 0.005, "In 5s": 0.047, "In 5p": 0.55}}, "structure": {"cell": {"a": 3.668, "c": 18.703}, "sites": [["Ca", "1a", 0, 0, 0], ["Ca", "2g", 0, 0, 0.1947], ["Ca", "2g", 0, 0, 0.3889], ["Zn", "2h", 0.5, 0.5, 0.0962], ["Zn", "2h", 0.5, 0.5, 0.2918], ["In", "1d", 0.5, 0.5, 0.5]], "relaxed_in": "r²SCAN", "starting_structure": "a calculated one from the Alexandria database"}, "ground_state": {"method": "r²SCAN", "program": "our DFT code", "energy_above_hull_meV_per_atom": 46, "magnetic_order": "none"}, "notes_on_the_results": {"notes": ["Within 1.5 eV of the Fermi level the density of states, per eV and atom and averaged over about 0.1 eV, is highest (0.81) at −0.70 eV. It stays above half of that from −1.23 to +1.13 eV. Within 1.5 eV of the Fermi level it is lowest (0.33) at the lower end of that range.", "The rest of the states lies in shells that aren't named, such as most elements' outer s, or in no orbital, as between the atoms. At the Fermi level it is so large that the named shells are a poor description. Most metals' empty p shells aren't projected on, so their neighbours' counts and shares take in part of that weight."]}, "run_times": {"this_property": ["Our DFT code, r²SCAN single point with density of states, 2 runs (10 atoms, 300 k-points, 1,296-point k-mesh for the density of states): 18 to 20 s each on 16 vCPUs (AMD EPYC).", "Of these, the runs added for the analysis of the shells (methods run: r²SCAN) used 4.8 vCPU-minutes.", "Of these, the runs added for the analysis of the Fermi level (methods run: r²SCAN) used 5.3 vCPU-minutes.", "A calculation may also rest on runs that weren't added for it."]}}